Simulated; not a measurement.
{"formula": "Sc2Fe2GeSiC", "space_group": "Cm", "property": "electric field gradients and quadrupole couplings", "method": {"name": "r²SCAN", "program": "dft", "known_error": "In our tests on 74 crystals, none a known magnet or with a U, 83 quadrupole couplings lay typically 10% from the measured ones, but small ones can be far off, and in four salts with nearly degenerate d orbitals Fe's Mössbauer splittings were mostly 1.6 to 3 times too large."}, "notes": ["The gradients are for atoms at rest. Vzz is the tensor's principal value of largest size. A coupling is the size of eQVzz/h, for the isotope's tabulated quadrupole moment Q (Stone, IAEA, INDC(NDS)-0833, 2021). A site's number counts its element's sites in the structure's order.", "The gradients are those of the magnetic state, whose order, uneven filling of the orbitals or slight distortion can give a site a gradient or an asymmetry that the structure's symmetry forbids. Where it makes a site's atoms differ, the largest is given. An NQR line leaves out the hyperfine field of that order, which would split it.", "The remaining notes are on the crystal's structure and ground state.", "r²SCAN puts the magnetic metals Cr, Fe and Co too low in energy beside many of their compounds, so one that has been made can seem unstable, most of all where that element is among its competing phases.", "A non-collinear magnetic order, of which none was calculated, may be lower.", "r²SCAN can give a metal moments that are too large, or that the real one lacks, and can choose the wrong order."], "structure": {"cell": {"a": 10.317, "b": 3.58, "c": 6.657, "beta": 125.09}, "sites": [["Sc", "2a", 0, 0, 0], ["Sc", "2a", 0.1275, 0, 0.56], ["Fe", "2a", 0.359, 0, 0.1916], ["Fe", "2a", 0.7629, 0, 0.3525], ["Ge", "2a", 0.4238, 0, 0.6184], ["Si", "2a", 0.707, 0, 0.9456], ["C", "2a", 0.5623, 0, 0.2775]], "relaxed_in": "r²SCAN", "starting_structure": "a calculated one from the Open Quantum Materials Database"}, "values": {"sites": {"Sc1": {"Vzz_1e21_V_per_m2": -1.25, "asymmetry": 0.46, "Vzz_axis": "along b", "isotope": "45Sc", "quadrupole_coupling_size_MHz": 6.62, "highest_NQR_line_MHz": 1.39}, "Sc2": {"Vzz_1e21_V_per_m2": 1.46, "asymmetry": 0.79, "Vzz_axis": "at 88° to its shortest bond (to C)", "isotope": "45Sc", "quadrupole_coupling_size_MHz": 7.77, "highest_NQR_line_MHz": 1.55}, "Fe1": {"Vzz_1e21_V_per_m2": -4.91, "asymmetry": 0.42}, "Fe2": {"Vzz_1e21_V_per_m2": -5.26, "asymmetry": 0.14}, "Ge": {"Vzz_1e21_V_per_m2": 4.23, "asymmetry": 0.22, "isotope": "73Ge", "quadrupole_coupling_size_MHz": 20.1, "highest_NQR_line_MHz": 3.33}, "Si": {"Vzz_1e21_V_per_m2": 2.33, "asymmetry": 0.12}, "C": {"Vzz_1e21_V_per_m2": -2.02, "asymmetry": 0.51}}}, "ground_state": {"method": "r²SCAN", "program": "dft", "energy_above_hull_meV_per_atom": 9, "magnetic_order": "antiferromagnetic"}, "notes_on_the_results": {"notes": ["At Fe1, Fe2, Ge, Si and C, a coarser mesh of k-points may change the gradient by up to a quarter, or by 0.04 × 10²¹ V/m² where it is small."]}, "run_times": {"this_property": ["r²SCAN single point with electric field gradients, 2 runs (14 atoms, spin-polarised): 1.8 min (540 k-points) and 3.3 min (960 k-points) on 16 vCPUs (AMD EPYC)."]}}